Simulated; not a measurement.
{"formula": "LiBaLaS3", "space_group": "Pnma", "property": "refractive index and optical absorption", "method": {"name": "r²SCAN by independent particles, moved to HSE06's gap, without excitons, local fields, phonons or spin–orbit coupling", "program": "dft", "known_error": "In our tests on 54 crystals with direct gaps over 1.2 eV, it missed the refractive index measured below the gap by 3% on average, while Abbe numbers were about a quarter too high, and absorption near the edge was often only half the measured."}, "notes": ["r²SCAN misplaces the f levels of La, so the transitions from or to them are unreliable.", "The onsets share the error of HSE06's gap. In our tests on 150 semiconductors to which it gave 1 to 4 eV, HSE06 missed the measured gap by 0.3 eV on average, and was up to about 1 eV too narrow in ionic ones.", "The remaining notes are on the crystal's structure and ground state.", "The gap in r²SCAN is typically 20 to 30% too narrow, by our tests."], "caution": "The crystal's structure or ground state is in some doubt; see the notes after the results.", "values": {"refractive_index_at_long_wavelengths": 2.31, "electronic_permittivity": 5.33, "refractive_index_at_589_nm": 2.43, "refractive_index_at_589_nm_by_polarisation": {"along a": 2.43, "along b": 2.41, "along c": 2.44}, "birefringence_at_long_wavelengths": 0.021, "birefringence_at_589_nm": 0.03, "abbe_number": null, "onset_of_direct_absorption_at_1_per_μm_eV": 3.24, "onset_above_band_gap_eV": 0.52, "onset_of_direct_absorption_at_10_per_μm_eV": 3.82, "direct_absorption_at_589_nm_per_μm": 0, "efficiency_of_an_ideal_solar_cell_0.5_μm_thick_by_direct_absorption_percent": 2.8}, "structure": {"cell": {"a": 11.445, "b": 4.343, "c": 11.734}, "sites": [["Li", "4c", 0.2495, 0.25, 0.2097], ["Ba", "4c", 0.1816, 0.25, 0.4947], ["La", "4c", 0.0088, 0.25, 0.8212], ["S", "4c", 0.1115, 0.25, 0.0564], ["S", "4c", 0.2713, 0.25, 0.7934], ["S", "4c", 0.4513, 0.25, 0.153]], "relaxed_in": "r²SCAN", "starting_structure": "a guess, made by putting other elements into another crystal's structure, and relaxing or resizing it with learned potentials"}, "ground_state": {"method": "r²SCAN", "program": "dft", "energy_above_hull_meV_per_atom": 0, "magnetic_order": "none"}, "notes_on_the_results": {"notes": ["Every transition is moved up by 0.50 eV, which makes the least direct gap 2.73 eV, as in HSE06. That is also its band gap.", "The transition across r²SCAN's least direct gap, at Γ, is forbidden or nearly so: its Kane energy 2|p|²/m is under 0.01 eV. The first transition at that point whose mean Kane energy is 1 eV or more lies 1.49 eV higher.", "Direct absorption that is under 1 per μm, but can still matter in a thick piece, begins at the least direct gap of 2.73 eV.", "Some polarisation reaches 1 per μm at 3.15 eV, and at 3.37 eV all of them do, a spread of 0.21 eV. By axis, it is first reached at 3.20 eV along a, 3.37 eV along b and 3.15 eV along c.", "Up to 10 eV, the mean ε₂, smoothed by 0.1 eV, has peaks of 6.2 at 4.6 eV and 9.5 at 6.8 eV.", "The mean index rises by 0.1009 from 656 to 486 nm, for an Abbe number of 14.2, which doesn't count, since the crystal absorbs at or near those wavelengths.", "Sunlight (AM1.5G) offers 3.7 mA/cm² above the band gap of 2.73 eV, of which a film 500 nm thick on a mirror, with no reflection at its front, absorbs 1.3. With only the radiative loss of a perfect absorber with that gap, a film's efficiency would be 2.8%.", "The remaining notes are on the crystal's structure and ground state.", "Learned potentials relaxed some other structures of this formula and put them higher, and DFT didn't calculate them, so one may still be lower."]}, "run_times": {"this_property": ["HSE06 single point with band energies (24 atoms, 24 k-points, bands at 3 k-points): 39 s on 32 vCPUs (Intel Xeon).", "r²SCAN single point with independent-particle optics (24 atoms, 32 k-points, 259 bands, k·p interpolation between the k-points): 4.8 min on 4 vCPUs (Intel Xeon).", "r²SCAN single point with independent-particle optics (24 atoms, 32 k-points, 1 k-point for the optics, 110 empty bands): 84 s on 4 vCPUs (Intel Xeon).", "Together these used 46 vCPU-minutes."]}}